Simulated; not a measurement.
{"formula": "SrMg3In9", "space_group": "C2/m", "property": "electric field gradients and quadrupole couplings", "method": {"name": "r²SCAN", "program": "dft", "known_error": "In our tests on 74 crystals, 83 quadrupole couplings of various elements lay typically 10% from the measured ones, and within 25% four times in five, though small ones can be far off."}, "notes": ["The gradients are for atoms at rest. Vzz is the tensor's principal value of largest size. A coupling is the size of eQVzz/h, for the isotope's tabulated quadrupole moment Q (Stone, IAEA, INDC(NDS)-0833, 2021). A site's number counts its element's sites in the structure's order.", "Spin–orbit coupling is left out, which can move the gradients at and beside In. In our tests it moved some heavy elements' by next to nothing, and Bi's in Bi₂Se₃ by over half."], "caution": "Some of these results are doubtful; see the notes after them.", "values": {"sites": {"Sr": {"Vzz_1e21_V_per_m2": 0.79, "asymmetry": 0.17, "isotope": "87Sr", "quadrupole_coupling_size_MHz": 5.84, "highest_NQR_line_MHz": 0.971}, "Mg1": {"Vzz_1e21_V_per_m2": -0.45, "asymmetry": 0.59, "isotope": "25Mg", "quadrupole_coupling_size_MHz": 2.17, "highest_NQR_line_MHz": 0.615}, "Mg2": {"Vzz_1e21_V_per_m2": -0.35, "asymmetry": 0.88, "isotope": "25Mg", "quadrupole_coupling_size_MHz": 1.7, "highest_NQR_line_MHz": 0.459}, "In1": {"Vzz_1e21_V_per_m2": -4.23, "asymmetry": 0.87, "Vzz_axis": "at 76° to its shortest bond (to In)", "isotope": "115In", "quadrupole_coupling_size_MHz": 79.0, "highest_NQR_line_MHz": 12.3}, "In2": {"Vzz_1e21_V_per_m2": 6.58, "asymmetry": 0.87, "Vzz_axis": "at 87° to its shortest bond (to Mg)", "isotope": "115In", "quadrupole_coupling_size_MHz": 123, "highest_NQR_line_MHz": 19.1}, "In3": {"Vzz_1e21_V_per_m2": 7.99, "asymmetry": 0.59, "Vzz_axis": "at 59° to its shortest bond (to Mg)", "isotope": "115In", "quadrupole_coupling_size_MHz": 149, "highest_NQR_line_MHz": 24.2}}}, "structure": {"cell": {"a": 6.211, "b": 15.031, "c": 7.766, "beta": 112.29}, "sites": [["Sr", "2a", 0, 0, 0], ["Mg", "2d", 0, 0.5, 0.5], ["Mg", "4e", 0.25, 0.25, 0], ["In", "2c", 0, 0, 0.5], ["In", "8j", 0.0992, 0.3903, 0.2166], ["In", "8j", 0.1757, 0.1762, 0.3472]], "relaxed_in": "r²SCAN", "starting_structure": "a calculated one from the Alexandria database"}, "ground_state": {"method": "r²SCAN", "program": "dft", "energy_above_hull_meV_per_atom": 45, "magnetic_order": "none"}, "notes_on_the_results": {"notes": ["By Löwdin's projections, In1's p orbital along the axis of Vzz holds 0.83 electrons, and the two across it 0.64 each on average; In2's p orbital along the axis of Vzz holds 0.63 electrons, and the two across it 0.81 each on average; In3's p orbital along the axis of Vzz holds 0.57 electrons, and the two across it 0.75 each on average. These counts move charge from anions to cations, so they compare only between sites with like neighbours, and to about 0.03 electron. In our tests an imbalance of under 0.2 electron followed the gradient poorly.", "At Sr, Mg1 and Mg2, a coarser mesh of k-points may change the gradient by up to a quarter, or by 0.04 × 10²¹ V/m² where it is small.", "Where the asymmetry is near 1, Vzz's sign and axis say little."]}, "run_times": {"this_property": ["r²SCAN single point with electric field gradients, 2 runs (13 atoms): 19 s (320 k-points) and 26 s (640 k-points) on 16 vCPUs (AMD EPYC).", "r²SCAN single point (13 atoms, 324 k-points): 25 s on 16 vCPUs (AMD EPYC).", "Together these used 19 vCPU-minutes."]}}